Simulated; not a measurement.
{"formula": "YMgGa4", "space_group": "P-6m2", "property": "plasma frequency and Fermi velocity", "method": {"name": "r²SCAN", "program": "The DFT code and BoltzTraP2 26.3.1", "known_error": "In our tests on 28 metals, its plasma frequencies missed the measured ones by 13% in the median and were mostly too high, most of all in the magnets Fe and FeSn, at 1.7 and 2.6 times the measured."}, "notes": ["BoltzTraP2 interpolated the bands from 384 irreducible k-points. The sums over the Fermi surface are at 300 K, without spin–orbit coupling. The plasma frequency is Drude's, unscreened. All electrons are taken to have one mean free path λ, which isn't calculated. Correlations that make electrons heavier are left out."], "structure": {"cell": {"a": 4.447, "c": 6.642}, "sites": [["Y", "1a", 0, 0, 0], ["Mg", "1b", 0, 0, 0.5], ["Ga", "2h", "1/3", "2/3", 0.246], ["Ga", "2i", "2/3", "1/3", 0.3001]], "relaxed_in": "r²SCAN", "starting_structure": "a calculated one from the Open Quantum Materials Database"}, "values": {"plasma_frequency_eV": 4.83, "rms_fermi_velocity_1e5_m_per_s": 8.25, "resistivity_times_mean_free_path_1e-16_ohm_m2": 18.4, "lowest_plasma_frequency_eV": 2.54, "highest_plasma_frequency_eV": 5.64, "resistivity_times_mean_free_path_along_best_axis_1e-16_ohm_m2": 13.7, "resistivity_times_mean_free_path_along_worst_axis_1e-16_ohm_m2": 59.7}, "ground_state": {"method": "r²SCAN", "program": "dft", "energy_above_hull_meV_per_atom": 22, "magnetic_order": "none"}, "notes_on_the_results": {"notes": ["The plasma frequency is 5.64 eV in the ab plane and 2.54 along c, with a root mean square of 4.83. On their own k-mesh, these sums have 0.25 states per eV and atom at the Fermi level.", "The resistivity times λ is 13.7 × 10⁻¹⁶ Ω m² in the ab plane and 59.7 along c, with a harmonic mean of 18.4."]}, "run_times": {"this_property": ["r²SCAN single point with band energies, 2 runs (6 atoms, 486 k-points): 13 s (bands at 64 k-points) and 19 s (bands at 162 k-points) on 4 vCPUs (AMD EPYC).", "r²SCAN single point with band energies, 3 runs (6 atoms, 486 k-points): from 9 s (bands at 384 k-points) to 12 s (bands at 320 k-points) on 16 vCPUs (AMD EPYC), summing to 30 s.", "BoltzTraP2, band interpolation and Boltzmann transport, 3 runs (6 atoms, 6 bands): from 8 s (162 irreducible k-points) to 11 s (64 irreducible k-points) on 4 vCPUs (AMD EPYC), summing to 28 s.", "Together these used 12 vCPU-minutes."]}}